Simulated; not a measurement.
{"material": "amorphous SiO₂/largely crystalline HfO₂ with an oxide layer of 50% Ge and 50% Rb, at 3.6×10¹⁴ cations/cm²", "family": "thinner and thicker dipole layers between amorphous silica and largely crystalline hafnia", "design": {"dopant": "Rb", "codopant": "Ge", "share": 50, "cations": 4}, "added_cations_1e14_per_cm2": {"Ge": 1.81, "Rb": 1.81}, "method": "Learned potentials made this structure. NEP89 quenched the two films, and PET-MAD relaxed them, and then, with every mass set to 25 u, melted the middle of the stack at 5000 K, held it at 3200 K for 4.5 ps, cooled it to 1400 K in 9 ps and then to 100 K, and relaxed it. r²SCAN at 500 eV (PAW, Γ point, dipole correction) then relaxed it for up to 12 steps, towards 0.12 eV/Å. Atoms tagged 0 stayed where the potentials put them, and those tagged 2 moved as one body. The undoped stacks' and crystalline oxides' values were calculated beforehand in the DFT code, with the same PAW files. A threshold shift is the vacuum step of a blank, which is the same stack with a layer of HfO₂, less this stack's. The blank's layer has as many cations as this one. What HSE06 adds to the blank is taken from a blank with eight. No cell was tested for whether bonds still join the silica to the hafnia.", "check_against_measurements": "At this dose the method failed its check. With La, Al and Y, mean shifts from the blank were 0.165 V off, where predicting no shift gives 0.166, though the three came out in the measured order. From the stack with no layer, which wasn't the check's zero, they were 0.05 V off. The measured values were interpolated or scaled from other doses, and the other elements and quantities are unchecked at this one. No measured shift was compared for Ge. No measured shift was compared for Rb.", "limits": "There is no silicon channel, gate metal or fixed charge, and the layer was put at the interface by hand. The potentials have no explicit long-range electrostatics. PET-MAD's energies favour large dipoles more than r²SCAN's do, so it probably exaggerates differences between layers. The slab's free faces can set its gap. The melt's height is fixed by an assumed volume for each oxide, which the added thickness mostly repeats.", "note": "This is one small glass. Its step scatters from glass to glass by 0.6 to 1.2 V, depending on the layer, so only the mean of many is a prediction. A state's shares are as the DFT code divides it among the atoms, and another division would give other shares.", "zero_of_the_shifts": "The blank only adds HfO₂ to HfO₂, which should shift nothing, yet its vacuum step lies 0.21 ± 0.05 V from that of the stack with no layer, for an unknown cause. So the zero of these shifts is unsure by about that much, and those from the blank were mostly more negative than the measured ones.", "threshold_shift_of_all_cells_V": {"mean": -0.811, "standard_error": 0.086, "cells": 125, "mean_from_the_stack_with_no_layer": -0.596}, "r2SCAN": {"vacuum_step_hafnia_less_silica_eV": -1.259, "slab_gap_eV": 4.275, "highest_filled_state_shares": {"O": 0.94, "Si": 0.01, "Hf": 0.05, "Ge": 0.0, "Rb": 0.0}, "lowest_empty_state_shares": {"O": 0.42, "Si": 0.0, "Hf": 0.54, "Ge": 0.04, "Rb": 0.0}, "threshold_shift_V": -0.528, "largest_force_left_eV_per_angstrom": 0.483, "dopants": {"Ge": {"effective_coordination_number": 4.33, "oxygen_bond_angstrom": 1.787, "share_of_its_oxygens_on_Si": 0.44, "share_of_its_oxygens_on_Hf": 0.56}, "Rb": {"effective_coordination_number": 6.22, "oxygen_bond_angstrom": 2.954, "share_of_its_oxygens_on_Si": 0.57, "share_of_its_oxygens_on_Hf": 0.79}}, "Si_O_Si_bridges": 41, "oxygens_on_one_Si": 14, "O_O_bonds": 0}, "structure_from_the_learned_potentials": {"cell_angstrom": [10.5, 10.5, 28.0], "elements": "O O O O O Si Si O Si Si Si Si O O O O O O Si O O O Si O Si Si O Si Si O O O O O O Si O O O O Si O O O O Si Si Si O O O Si Si Si O O O O O O O Si O O O Si O O Si Si O O Hf O O O Hf Hf O O O O Hf O O Hf O O Hf O Hf O O O Hf O O O O O Hf Hf O O O O O O O Hf O O O O O O O Hf Hf Hf Hf O O O O O Hf O O Hf Hf O O Hf Hf O O Hf Hf O Hf Hf O O O Ge O Ge Rb Rb O O O", "tags": "000111011101001011000011101100111010001100010100101011000010011110001111122112112121112111222211122221122222211211121122211122222212112112111221111111111", "positions_angstrom": [[0.65, 7.372, 8.653], [7.923, 1.244, 8.882], [8.606, 9.774, 5.869], [1.83, 5.039, 13.738], [1.572, 1.002, 11.44], [8.176, 6.477, 9.834], [7.054, 9.508, 6.312], [7.058, 6.044, 10.907], [8.367, 2.784, 9.213], [6.4, 4.526, 10.882], [3.577, 5.791, 7.244], [2.481, 1.076, 12.79], [9.646, 9.429, 8.177], [1.666, 3.479, 5.317], [8.891, 7.88, 10.191], [0.365, 2.667, 7.415], [0.851, 5.084, 11.245], [4.282, 7.029, 10.215], [6.63, 6.561, 7.047], [2.725, 1.775, 6.939], [2.504, 6.864, 6.645], [7.392, 6.573, 8.492], [1.755, 3.618, 14.603], [2.057, 2.456, 13.493], [7.897, 4.207, 13.131], [6.426, 0.661, 8.619], [5.649, 0.44, 10.076], [9.93, 4.476, 10.818], [10.016, 9.482, 6.609], [9.395, 3.806, 5.544], [7.276, 3.354, 10.244], [9.367, 5.431, 9.639], [4.035, 1.028, 12.27], [0.58, 0.2, 6.426], [4.908, 9.053, 11.996], [1.262, 1.297, 7.428], [8.175, 3.65, 7.857], [7.003, 2.709, 5.618], [9.297, 0.293, 14.39], [5.144, 4.56, 9.868], [0.353, 3.848, 6.268], [1.536, 0.612, 8.857], [5.041, 6.431, 7.336], [2.948, 3.561, 15.683], [3.737, 4.37, 6.498], [6.911, 9.256, 16.478], [5.783, 1.675, 5.927], [3.136, 2.977, 5.933], [9.021, 4.804, 12.104], [4.432, 2.27, 5.2], [6.713, 0.183, 15.777], [7.929, 3.869, 6.271], [3.834, 5.481, 10.021], [1.586, 10.402, 10.285], [6.676, 9.743, 7.885], [6.801, 7.912, 6.142], [5.627, 1.62, 7.562], [6.175, 0.134, 5.486], [6.866, 8.055, 15.369], [0.434, 5.36, 6.885], [0.163, 8.031, 6.192], [10.162, 8.477, 9.361], [0.34, 9.388, 10.496], [6.37, 4.178, 12.454], [4.755, 1.44, 17.232], [0.928, 6.899, 7.098], [2.892, 5.455, 8.676], [7.207, 5.324, 6.16], [5.298, 0.157, 11.683], [2.034, 5.58, 12.237], [3.282, 4.931, 11.436], [2.372, 7.222, 12.259], [10.283, 2.763, 17.202], [1.589, 0.101, 20.787], [10.334, 8.206, 22.797], [8.678, 1.461, 17.159], [7.142, 6.187, 15.893], [3.337, 1.518, 21.27], [3.17, 9.376, 18.481], [10.34, 1.342, 19.122], [6.838, 0.148, 22.742], [1.209, 3.731, 18.153], [10.335, 6.766, 21.274], [5.402, 5.963, 16.701], [6.809, 2.751, 15.343], [10.288, 7.851, 17.161], [5.085, 7.881, 20.983], [3.46, 6.619, 19.189], [1.51, 10.442, 18.556], [6.587, 0.435, 12.612], [5.086, 9.354, 22.372], [8.597, 5.353, 20.788], [3.336, 0.149, 22.743], [8.583, 7.879, 20.986], [7.549, 1.24, 14.188], [3.164, 1.354, 19.179], [6.836, 0.899, 19.02], [6.832, 8.207, 22.8], [5.086, 2.632, 20.98], [6.837, 5.397, 22.742], [5.086, 4.104, 22.371], [1.81, 5.55, 18.662], [1.041, 9.495, 16.698], [10.339, 5.398, 22.747], [3.336, 5.399, 22.745], [3.337, 8.209, 22.798], [8.597, 0.101, 20.788], [1.588, 5.351, 20.788], [10.338, 0.147, 22.745], [0.428, 9.873, 14.86], [0.333, 3.414, 15.373], [8.586, 2.63, 20.985], [7.038, 6.315, 19.151], [10.34, 9.204, 18.828], [1.357, 6.659, 17.11], [1.585, 7.879, 20.987], [10.177, 8.102, 15.09], [5.165, 5.41, 18.606], [3.334, 6.769, 21.272], [6.834, 6.768, 21.274], [1.586, 9.354, 22.373], [7.785, 5.321, 14.289], [8.689, 6.404, 17.11], [9.768, 3.006, 10.079], [5.091, 0.105, 20.787], [10.338, 2.957, 22.794], [8.586, 9.353, 22.372], [6.834, 2.958, 22.796], [1.589, 2.63, 20.983], [1.588, 4.103, 22.372], [8.772, 0.093, 18.69], [3.338, 2.957, 22.797], [5.757, 9.073, 17.592], [3.05, 2.643, 17.445], [6.835, 1.52, 21.272], [10.234, 6.401, 19.134], [6.186, 3.76, 18.222], [8.589, 4.103, 22.372], [4.782, 10.465, 18.676], [8.365, 9.173, 17.24], [6.684, 2.192, 17.186], [10.337, 1.516, 21.271], [5.087, 5.354, 20.786], [3.523, 4.266, 18.471], [2.057, 10.31, 13.733], [3.558, 8.171, 11.293], [2.887, 9.444, 10.321], [8.648, 5.552, 18.808], [3.524, 7.923, 15.919], [8.148, 8.213, 12.89], [8.463, 2.744, 13.331], [1.454, 1.42, 17.052], [8.925, 3.983, 18.125]]}, "structure_after_r2SCAN": {"cell_angstrom": [10.5, 10.5, 28.0], "elements": "O O O O O Si Si O Si Si Si Si O O O O O O Si O O O Si O Si Si O Si Si O O O O O O Si O O O O Si O O O O Si Si Si O O O Si Si Si O O O O O O O Si O O O Si O O Si Si O O Hf O O O Hf Hf O O O O Hf O O Hf O O Hf O Hf O O O Hf O O O O O Hf Hf O O O O O O O Hf O O O O O O O Hf Hf Hf Hf O O O O O Hf O O Hf Hf O O Hf Hf O O Hf Hf O Hf Hf O O O Ge O Ge Rb Rb O O O", "tags": "000111011101001011000011101100111010001100010100101011000010011110001111122112112121112111222211122221122222211211121122211122222212112112111221111111111", "positions_angstrom": [[0.65, 7.372, 8.653], [7.923, 1.244, 8.882], [8.606, 9.774, 5.869], [1.995, 4.956, 13.741], [1.712, 0.967, 11.438], [8.163, 6.48, 9.847], [7.054, 9.508, 6.312], [7.058, 6.033, 10.924], [8.374, 2.781, 9.217], [6.422, 4.509, 10.902], [3.577, 5.791, 7.244], [2.677, 1.011, 12.756], [9.646, 9.429, 8.177], [1.666, 3.479, 5.317], [8.884, 7.888, 10.188], [0.365, 2.667, 7.415], [0.837, 5.044, 11.333], [4.3, 6.989, 10.188], [6.63, 6.561, 7.047], [2.725, 1.775, 6.939], [2.504, 6.864, 6.645], [7.392, 6.573, 8.492], [2.051, 3.55, 14.616], [2.298, 2.363, 13.528], [7.918, 4.033, 13.149], [6.426, 0.661, 8.619], [5.672, 0.389, 10.049], [9.913, 4.461, 10.866], [10.016, 9.482, 6.609], [9.395, 3.806, 5.544], [7.287, 3.342, 10.245], [9.366, 5.439, 9.694], [4.214, 1.005, 12.224], [0.58, 0.2, 6.426], [4.901, 8.989, 11.962], [1.262, 1.297, 7.428], [8.175, 3.65, 7.857], [7.003, 2.709, 5.618], [9.58, 0.052, 14.129], [5.176, 4.541, 9.871], [0.353, 3.848, 6.268], [1.536, 0.612, 8.857], [5.041, 6.431, 7.336], [3.301, 3.553, 15.639], [3.737, 4.37, 6.498], [7.373, 9.144, 16.488], [5.783, 1.675, 5.927], [3.136, 2.977, 5.933], [8.995, 4.794, 12.154], [4.432, 2.27, 5.2], [7.179, 0.034, 15.703], [7.929, 3.869, 6.271], [3.853, 5.445, 10.005], [1.625, 10.38, 10.274], [6.676, 9.743, 7.885], [6.801, 7.912, 6.142], [5.627, 1.62, 7.562], [6.175, 0.134, 5.486], [7.342, 7.835, 15.523], [0.434, 5.36, 6.885], [0.163, 8.031, 6.192], [10.159, 8.478, 9.368], [0.355, 9.392, 10.495], [6.392, 4.124, 12.471], [5.234, 1.521, 17.225], [0.928, 6.899, 7.098], [2.892, 5.455, 8.676], [7.207, 5.324, 6.16], [5.396, 0.043, 11.644], [2.083, 5.52, 12.244], [3.282, 4.862, 11.392], [2.392, 7.164, 12.226], [10.739, 2.726, 17.294], [2.049, 0.111, 20.784], [10.793, 8.216, 22.794], [9.095, 1.468, 17.085], [7.388, 5.905, 16.098], [3.796, 1.528, 21.268], [3.63, 9.457, 18.336], [10.767, 1.364, 19.102], [7.297, 0.158, 22.739], [1.727, 3.803, 18.054], [10.794, 6.776, 21.271], [5.564, 6.291, 16.791], [7.063, 2.516, 15.092], [10.686, 7.836, 17.192], [5.544, 7.891, 20.98], [3.902, 6.669, 19.183], [1.945, 10.441, 18.54], [6.737, 0.196, 12.519], [5.545, 9.364, 22.369], [9.056, 5.362, 20.785], [3.795, 0.159, 22.74], [9.042, 7.888, 20.983], [7.828, 0.987, 13.973], [3.629, 1.387, 19.176], [7.283, 1.004, 19.003], [7.291, 8.217, 22.797], [5.545, 2.642, 20.977], [7.297, 5.407, 22.74], [5.545, 4.114, 22.368], [2.258, 5.591, 18.666], [1.273, 9.607, 16.652], [10.798, 5.408, 22.744], [3.795, 5.409, 22.742], [3.796, 8.218, 22.795], [9.056, 0.111, 20.785], [2.047, 5.361, 20.785], [10.797, 0.156, 22.742], [0.71, 9.74, 14.774], [0.659, 3.314, 15.426], [9.046, 2.64, 20.982], [7.469, 6.288, 19.146], [10.781, 9.225, 18.868], [1.842, 6.761, 17.158], [2.045, 7.889, 20.984], [10.593, 7.945, 15.097], [5.546, 5.528, 18.589], [3.794, 6.779, 21.269], [7.293, 6.778, 21.271], [2.046, 9.364, 22.37], [7.864, 5.029, 14.426], [9.104, 6.317, 17.119], [9.774, 3.014, 10.076], [5.55, 0.115, 20.784], [10.797, 2.967, 22.792], [9.046, 9.363, 22.37], [7.294, 2.968, 22.793], [2.048, 2.639, 20.98], [2.048, 4.113, 22.369], [9.184, 0.123, 18.666], [3.798, 2.967, 22.794], [6.25, 9.134, 17.657], [3.494, 2.684, 17.422], [7.294, 1.53, 21.269], [10.69, 6.431, 19.127], [6.829, 4.13, 17.529], [9.049, 4.113, 22.369], [5.246, 10.535, 18.666], [8.824, 9.152, 17.267], [7.123, 2.225, 16.975], [10.797, 1.526, 21.268], [5.546, 5.364, 20.783], [4.054, 4.248, 18.52], [2.318, 10.188, 13.65], [3.561, 8.123, 11.257], [2.889, 9.374, 10.251], [9.11, 5.546, 18.819], [3.903, 8.162, 15.797], [8.599, 7.745, 13.053], [8.543, 2.569, 13.054], [1.938, 1.443, 17.103], [9.473, 3.941, 18.302]]}, "run_times": ["melt and quench of 2 cells with the learned potential PET-MAD, 64 runs (153 atoms): 1,929 to 5,661 s each on 4 vCPUs (AMD EPYC, Intel Xeon).", "r²SCAN relaxation, 128 runs (153 atoms): 96 to 841 s each on 16 vCPUs (AMD EPYC, Intel Xeon).", "HSE06 single point, 4 runs (153 atoms): 446 to 728 s each on 16 vCPUs (AMD EPYC, Intel Xeon)."]}